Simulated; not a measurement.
{"formula": "Cu3VS4", "space_group": "P-43m", "property": "the optical frequencies, with the atoms that move in each", "method": {"name": "lattice dynamics at Γ, starting from the crystal as relaxed in PBE0", "program": "our DFT code", "run_in": "PBE0", "as_run": ["Our DFT code calculated the vibrations at Γ by perturbation theory in PBE0, for the relaxed crystal. The force constants come from a coarser k-mesh than usual, and are corrected by the change that r²SCAN shows between the two."], "in_general": "The harmonic frequencies at the zone centre of the primitive cell are calculated in the ground state's own method and magnetic order, for a metal or an insulator. They leave out the longitudinal shift, anharmonicity and the rest of the zone, so they can't show that a crystal is stable. Against 15 or more crystals' measurements, r²SCAN's and HSE06's highest frequency was typically 2 or 3% off, more if soft. Our DFT code gives the force constants, or VASP the forces on displaced atoms, from which our own scripts take them. The scripts impose the crystal's symmetry and the acoustic sum rule, and find the modes."}, "notes": ["Our DFT code calculated the vibrations at Γ by perturbation theory in PBE0, for the relaxed crystal. The force constants come from a coarser k-mesh than usual, and are corrected by the change that r²SCAN shows between the two."], "structure": {"cell": {"a": 5.452}, "sites": [["Cu", "3c", 0, 0.5, 0.5], ["V", "1b", 0.5, 0.5, 0.5], ["S", "4e", 0.2691, 0.2691, 0.2691]], "relaxed_in": "PBE0", "starting_structure": "a measured one from the Crystallography Open Database"}, "values": {"lowest_optical_vibration_at_Γ_in_cm⁻¹": 88, "highest_vibration_at_Γ_without_the_longitudinal_shift_in_cm⁻¹": 465}, "notes_on_the_results": {"notes": ["Optical vibrations at Γ in cm⁻¹, each with the element that has the largest share of its kinetic energy: 88 (×3, 85% Cu), 151 (×3, 93% Cu), 201 (×3, 44% Cu), 261 (×3, 85% S), 294 (×3, 86% S), 307 (×2, 100% S), 412 (100% S), 465 (×3, 51% V). In a polar crystal these are the transverse frequencies.", "Each element's frequency in cm⁻¹, if one of its atoms moved in every primitive cell, all in step, with the other atoms held, as a root mean square over sites and directions: Cu 151, V 354 and S 303. The root mean square of all the frequencies at Γ, with the three acoustic ones as zero, is 265 cm⁻¹."]}, "run_times": {"this_calculation": ["Our DFT code, PBE0 DFPT Γ-point phonons with their ground state (8 atoms, 54 k-points): 2.6 min on 16 vCPUs (AMD EPYC).", "Our DFT code, r²SCAN DFPT Γ-point phonons with their ground state (8 atoms, 54 k-points): 52 s on 4 vCPUs (AMD EPYC).", "Our DFT code, r²SCAN DFPT Γ-point phonons with their ground state (8 atoms, 128 k-points): 33 s on 16 vCPUs (AMD EPYC).", "Together these used 55 vCPU-minutes."]}}